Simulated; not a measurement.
{"formula": "GeV4Se8", "space_group": "I-4m2", "property": "electric field gradients and quadrupole couplings", "method": {"name": "r²SCAN", "program": "dft", "known_error": "In our tests on 74 crystals, none a known magnet or with a U, 83 quadrupole couplings lay typically 10% from the measured ones, but small ones can be far off, and in four salts with nearly degenerate d orbitals Fe's Mössbauer splittings were mostly 1.6 to 3 times too large."}, "notes": ["The gradients are for atoms at rest. Vzz is the tensor's principal value of largest size. A coupling is the size of eQVzz/h, for the isotope's tabulated quadrupole moment Q (Stone, IAEA, INDC(NDS)-0833, 2021). A site's number counts its element's sites in the structure's order.", "The gradients are those of the magnetic state, whose order, uneven filling of the orbitals or slight distortion can give a site a gradient or an asymmetry that the structure's symmetry forbids. Where it makes a site's atoms differ, the largest is given. An NQR line leaves out the hyperfine field of that order, which would split it.", "The remaining notes are on the crystal's structure and ground state.", "Without a U, r²SCAN can turn an insulating sulfide or selenide with moments into a metal, as r²SCAN did GaV₄S₈ in our tests, though most such metals had no gap in HSE06 either.", "r²SCAN can give a metal moments that are too large, or that the real one lacks, and can choose the wrong order."], "caution": "Some of these results are doubtful; see the notes after them.", "structure": {"cell": {"a": 7.421, "c": 10.172}, "sites": [["Ge", "2a", 0, 0, 0], ["V", "8i", 0.2261, 0, 0.3982], ["Se", "8i", 0.244, 0, 0.6343], ["Se", "8i", 0.2742, 0, 0.1343]], "relaxed_in": "r²SCAN", "starting_structure": "a calculated one from the Materials Project"}, "values": {"sites": {"Ge": {"Vzz_1e21_V_per_m2": 0.33, "asymmetry": 0.0, "isotope": "73Ge", "quadrupole_coupling_size_MHz": 1.58, "highest_NQR_line_MHz": 0.263}, "V": {"Vzz_1e21_V_per_m2": -2.84, "asymmetry": 0.74, "Vzz_axis": "at 65° to its shortest bond (to Se)", "isotope": "51V", "quadrupole_coupling_size_MHz": 3.56, "highest_NQR_line_MHz": 0.72}, "Se1": {"Vzz_1e21_V_per_m2": -6.36, "asymmetry": 0.44}, "Se2": {"Vzz_1e21_V_per_m2": 30.8, "asymmetry": 0.05}}}, "ground_state": {"method": "r²SCAN", "program": "dft", "energy_above_hull_meV_per_atom": 0, "magnetic_order": "ferromagnetic"}, "notes_on_the_results": {"notes": ["By Löwdin's projections, V's d orbitals hold 3.74 electrons, and dxy + dx²−y² − (dxz + dyz)/2 − dz² is −0.19, with z along the axis of Vzz. These counts move charge from anions to cations, so they compare only between sites with like neighbours, and to about 0.03 electron. A positive imbalance makes Vzz more positive, but uneven p orbitals, which aren't counted, often outweigh it.", "At Ge, Se1 and Se2, a coarser mesh of k-points may change the gradient by up to a quarter, or by 0.04 × 10²¹ V/m² where it is small.", "The remaining notes are on the crystal's structure and ground state.", "The crystal's relaxation began in space group F-43m with 13 atoms in the primitive cell, and didn't keep that symmetry."]}, "run_times": {"this_property": ["r²SCAN single point with electric field gradients, 2 runs (13 atoms, spin-polarised): 40 s (7×7×7 k-mesh) and 56 s (9×9×9 k-mesh) on 16 vCPUs (AMD EPYC).", "r²SCAN single point (13 atoms, 7×7×7 k-mesh, spin-polarised): 53 s on 16 vCPUs (AMD EPYC).", "Together these used 40 vCPU-minutes."]}}